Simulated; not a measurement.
{"formula": "Pb2SbI", "space_group": "R-3m", "property": "relaxed structure and formation energy", "method": {"name": "r²SCAN+rVV10", "program": "dft"}, "notes": ["A learned potential took the relaxation's first steps, and DFT finished it. No distortion of lower symmetry was looked for, except any that an order of spins or orbitals brings, so the crystal may be unstable against one.", "The values with spin–orbit coupling rest on a further run, with no atom moved. All the others leave it out. In our tests on four compounds of Pb, formation energies lay 0.12 eV per atom below measured enthalpies on average without the coupling, and 0.03 below with it. The states at the Fermi level that it has with the coupling are averaged over about 0.1 eV.", "The hull is built from a list of measured and predicted phases of these elements, in the same method. Most of those were relaxed by a learned potential and then loosely by DFT, which in a few left the potential's cell as it was.", "Without spin–orbit coupling, which lowers free atoms of Tl, Pb, Bi and Po, the cohesive energy is too high.", "The formation energy is relative to fcc Pb, rhombohedral Sb and solid I₂.", "Our list of phases has no other structure of this formula, so none was compared.", "Without spin–orbit coupling, the gap in r²SCAN+rVV10 of a compound of Pb, Bi or Po can be far wider than the real one, as it is in PbTe and Bi₂Te₃."], "caution": "Some of these results are doubtful; see the notes after them.", "values": {"formation_energy_eV_per_atom": -0.331, "energy_above_hull_meV_per_atom": 0, "cohesive_energy_eV_per_atom": 2.94, "band_gap_eV": 0.09, "gap_is_direct": false, "least_direct_gap_eV": 0.16, "density_g_per_cm3": 7.74, "volume_Å3_per_atom": 35.58, "magnetic_order": "none", "formation_energy_with_spin_orbit_eV_per_atom": -0.268, "band_gap_with_spin_orbit_eV": 0.0, "states_at_fermi_level_with_spin_orbit_per_eV_per_atom": 0.05, "dimensions_of_bonding": 3, "is_polar": false, "nearest_neighbours_Å": {"Pb–Sb": 3.12, "Pb–I": 3.47}, "neighbours": {"Pb": "3 Sb at 3.12 Å and 3 I at 3.47 Å", "Sb": "6 Pb at 3.12 Å [octahedron, angles 85 to 95°]", "I": "6 Pb at 3.47 Å [IPb₆ octahedron, angles 83 to 97°]"}, "lowest_mixture_of_other_formulas": [{"formula": "Pb3SbI3", "space_group": "P2_1/m", "share_of_atoms": 0.583, "formation_energy_eV_per_atom": -0.495, "structure_is_from": "Alexandria"}, {"formula": "Pb3Sb2", "space_group": "R-3m", "share_of_atoms": 0.417, "formation_energy_eV_per_atom": -0.044, "structure_is_from": "Alexandria"}], "energy_above_that_mixture_meV_per_atom": -24}, "structure": {"cell": {"a": 4.601, "c": 23.288}, "sites": [["Pb", "6c", 0, 0, 0.2628], ["Sb", "3a", 0, 0, 0], ["I", "3b", 0, 0, 0.5]], "relaxed_in": "r²SCAN+rVV10", "before_relaxation": {"source": "a calculated one, made by putting other elements into a structure from the Materials Project or the Crystallography Open Database and relaxing it with the learned potential PET-OMat", "space_group": "R-3m", "cell": {"a": 4.671, "c": 23.561}, "sites": [["Pb", "6c", 0, 0, 0.2634], ["Sb", "3a", 0, 0, 0], ["I", "3b", 0, 0, 0.5]]}}, "notes_on_the_results": {"notes": ["With a gap as narrow as this crystal's, r²SCAN+rVV10 can put the wrong valley lowest, as it does in Ge.", "Through its 3 I, Pb shares edges with 3 Pb, and corners with 9 Pb (Pb–I–Pb 83 to 180°). That count leaves out Sb.", "The relaxed crystal is itself among the listed phases, one from Alexandria.", "No moments survive from a start with parallel spins.", "The band gap is indirect, from Γ to the zone-boundary point k = (0, 0.5, 1). The least direct gap lies at Γ. Here k is in the reciprocal axes of the conventional cell.", "With spin–orbit coupling it has no gap, as the valence and conduction bands overlap by at least 0.46 eV."], "on_the_method": {"known_error": "On compounds with a large volume per atom in our tests, it missed measured formation enthalpies by 0.06 eV per atom and volumes by 1.7% on average. Its competing phases and elements may have used any of our builds. Put on one zero, their energies agreed within 0.13 meV per atom in nine of ten, but about one magnetic run in fifty ended in another state."}}, "run_times": {"relaxation_and_ground_state": ["The learned potential PET-MAD, first guess at the structure, which DFT may not use (4 atoms): 9 s on 4 vCPUs (AMD EPYC).", "r²SCAN+rVV10 single point, 4 runs (4 atoms): from 4 s (64 k-points, spin-polarised) to 10 s (256 k-points, spin-polarised, light settings) on 4 vCPUs, summing to 23 s.", "r²SCAN+rVV10 relaxation (4 atoms, 256 k-points, 5 steps): 14 s on 4 vCPUs (Intel Xeon 6975P-C).", "r²SCAN+rVV10 relaxation (4 atoms, 1,728 k-points, 3 steps): 26 s on 16 vCPUs (Intel Xeon).", "r²SCAN+rVV10 single point with band energies, 3 runs (4 atoms, 392 k-points): from 5 s (bands at 3 k-points) to 17 s (bands at 154 k-points) on 4 vCPUs, summing to 30 s.", "r²SCAN+rVV10+SOC single point with band energies (4 atoms, 196 k-points, bands at 9 k-points): 10 s on 4 vCPUs (AMD EPYC 9R45).", "r²SCAN+rVV10+SOC single point with density of states (4 atoms, 1,323 k-points): 15 s on 16 vCPUs (AMD EPYC).", "Together these used 17 vCPU-minutes."]}}